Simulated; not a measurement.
{"formula": "BiF5", "space_group": "C2/c", "property": "effective masses", "method": {"name": "r²SCAN+rVV10 without spin–orbit coupling or phonons, as the bare bands' conductivity masses, averaged over each edge's carriers at 300 K", "program": "The DFT code and BoltzTraP2 26.3.1", "known_error": "We have no test on bands as narrow as its holes', whose masses depend strongly on the functional, and whose real carriers often hop as small polarons, while in our tests the electrons' masses of 12 semiconductors were 8% off HSE06's."}, "notes": ["A carrier's mass is the harmonic mean over directions.", "The distance to the next band is the least at one k-point, among the states within 0.1 eV of the edge.", "Spin–orbit coupling on its heavy atoms can change the masses markedly.", "Values are capped at 50 mₑ. A heavier mass is only rough, and the interpolation's noise can make it far too light.", "Coordinates of k are in the reciprocal axes of the conventional cell.", "The remaining notes are on the crystal's structure and ground state.", "The gap of a halide in r²SCAN+rVV10 is typically 25 to 35% too narrow, by our tests."], "caution": "Some of these results are doubtful; see the notes after them.", "values": {"electron_mass_mₑ": 0.99, "electron_masses_by_direction_mₑ": {"normal to the ab plane": 0.92, "along b": 1.0, "along a": 1.1}, "electron_density_of_states_mass_mₑ": 0.96, "effective_density_of_conduction_states_at_300_K_per_cm3": 2.4e+19, "conduction_bottom_at": "Γ", "distance_to_the_next_conduction_band_eV": 1.24, "hole_mass_mₑ": 14, "hole_masses_by_direction_mₑ": {"at 2° from [10−1]": 5.3, "at 21° from [101]": "over 50", "along b": "over 50"}, "hole_density_of_states_mass_mₑ": 30, "effective_density_of_valence_states_at_300_K_per_cm3": 4.1e+21, "valence_top_at": "Γ", "distance_to_the_next_valence_band_eV": 0.0}, "structure": {"cell": {"a": 5.129, "b": 9.486, "c": 7.578, "beta": 104.57}, "sites": [["Bi", "4c", 0.25, 0.25, 0], ["F", "4e", 0, 0.6706, 0.25], ["F", "8f", 0.055, 0.1467, 0.4486], ["F", "8f", 0.1739, 0.412, 0.1401]], "relaxed_in": "r²SCAN+rVV10", "starting_structure": "a calculated one from the Materials Project"}, "ground_state": {"method": "r²SCAN+rVV10", "program": "dft", "energy_above_hull_meV_per_atom": 17, "magnetic_order": "none"}, "notes_on_the_results": {"notes": ["Holes, whose edge lies at Γ: 5.28 mₑ at 2° from [10−1], 67 at 21° from [101] and 77 along b, with a harmonic mean of 13.8. Their density-of-states mass, with all bands and valleys, is 29.8 mₑ. At the edge's own wavevector, the next band lies 0.23 eV lower. Among the states within 0.1 eV of the edge, that vertical distance falls to zero.", "HSE06 puts the valence top at zone-boundary point k = (0, 1, 0), so the holes' masses may differ from these.", "The remaining notes are on the crystal's structure and ground state.", "The crystal's relaxation began in space group P2_1/c with 24 atoms in the primitive cell, and ended within 0.03 Å of the higher symmetry of space group C2/c.", "The crystal lies 17 meV per atom above another structure of this formula, a measured one (COD 1537392) in space group I4/m."]}, "run_times": {"this_property": ["r²SCAN+rVV10 single point with band energies, 5 runs (12 atoms, 60 k-points): from 6 s (bands at 93 k-points) to 11 s (bands at 320 k-points) on 16 vCPUs, summing to 41 s.", "BoltzTraP2, band interpolation and Boltzmann transport (12 atoms, 10 bands, 621 irreducible k-points): 10 s on 4 vCPUs (Intel Xeon).", "Together these used 12 vCPU-minutes."]}}